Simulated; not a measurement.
{"formula": "Pd4Sn3", "space_group": "I4/mmm", "property": "relaxed structure and formation energy", "method": {"name": "r²SCAN", "program": "dft", "known_error": "On alloys and other crystals with few anions or none in our tests, it missed measured formation enthalpies by 0.05 eV per atom and volumes by 1.5% on average. Its competing phases and elements may have used any of our builds. Put on one zero, their energies agreed within 0.13 meV per atom in nine of ten, but about one magnetic run in fifty ended in another state."}, "notes": ["A learned potential took the relaxation's first steps, and DFT finished it. No distortion of lower symmetry was looked for, except any that an order of spins or orbitals brings, so the crystal may be unstable against one.", "The values with spin–orbit coupling rest on a further run, with no atom moved. All the others leave it out.", "The hull is built from a list of measured and predicted phases of these elements, in the same method. Most of those were relaxed by a learned potential and then loosely by DFT, which in a few left the potential's cell as it was.", "In our tests the cohesive energies of 22 transition metals missed by 0.4 eV per atom on average, and a compound carries its elements' errors in proportion.", "The states at the Fermi level are averaged over about 0.1 eV.", "A label such as Pd1 counts that element's sites, in the structure's order.", "The formation energy is relative to fcc Pd (ferromagnetic in r²SCAN, unlike the real metal; the moments lower that metal by about 10 meV per Pd atom) and grey Sn.", "Our list of phases has no other structure of this formula, so none was compared.", "r²SCAN puts grey tin, the reference for Sn, about 0.1 eV per atom too far below white tin, the metal (against the real difference in Mehl et al., arXiv:2010.07168). So a metal's formation energy can be about 0.1 eV too high for each Sn atom, as our fit to measured intermetallics also finds, with a wide scatter. That changes its energy above the hull only where elemental Sn is a competing phase."], "caution": "Some of these results are doubtful; see the notes after them.", "values": {"formation_energy_eV_per_atom": -0.391, "energy_above_hull_meV_per_atom": 124, "cohesive_energy_eV_per_atom": 4.13, "band_gap_eV": 0.0, "states_at_fermi_level_per_eV_per_atom": 0.34, "unenhanced_sommerfeld_coefficient_mJ_per_K2_per_mol_of_atoms": 0.81, "density_g_per_cm3": 10.35, "volume_Å3_per_atom": 17.91, "magnetic_order": "none", "formation_energy_with_spin_orbit_eV_per_atom": -0.382, "band_gap_with_spin_orbit_eV": 0.0, "states_at_fermi_level_with_spin_orbit_per_eV_per_atom": 0.34, "dimensions_of_bonding": 3, "is_polar": false, "nearest_neighbours_Å": {"Pd–Sn": 2.73}, "neighbours": {"Pd1": "5 Sn (4 at 2.73 and 1 at 2.80 Å) and 5 Pd (1 at 2.92 and 4 at 2.95 Å)", "Pd2": "8 Sn (4 at 2.85 and 4 at 3.01 Å) and 2 Pd at 2.88 and 2.92 Å", "Sn1": "8 Pd at 2.85 Å and 2 Sn at 3.17 Å", "Sn2": "9 Pd (4 at 2.73, 1 at 2.80 and 4 at 3.01 Å) and 1 Sn at 3.17 Å"}, "lowest_mixture_of_other_formulas": [{"formula": "Pd5Sn3", "space_group": "C2/c", "share_of_atoms": 0.571, "formation_energy_eV_per_atom": -0.523, "structure_is_by_analogy": true}, {"formula": "PdSn", "space_group": "Pnma", "share_of_atoms": 0.429, "formation_energy_eV_per_atom": -0.503, "structure_is_from": "the Materials Project"}], "energy_above_that_mixture_meV_per_atom": 124}, "structure": {"cell": {"a": 3.485, "c": 20.645}, "sites": [["Pd", "4e", 0, 0, 0.2891], ["Pd", "4e", 0, 0, 0.4304], ["Sn", "2a", 0, 0, 0], ["Sn", "4e", 0, 0, 0.1537]], "relaxed_in": "r²SCAN", "before_relaxation": {"source": "a calculated one from the Alexandria database", "space_group": "I4/mmm", "cell": {"a": 3.517, "c": 20.828}, "sites": [["Pd", "4e", 0, 0, 0.2887], ["Pd", "4e", 0, 0, 0.4301], ["Sn", "2a", 0, 0, 0], ["Sn", "4e", 0, 0, 0.1535]]}}, "notes_on_the_results": {"notes": ["In a separate calculation of its elastic constants at 0 K, a strain lowered the structure's energy, so it came out mechanically unstable. These values are for it undistorted.", "No lower state came from starting with parallel spins."]}, "run_times": {"relaxation_and_ground_state": ["The learned potential PET-MAD, first guess at the structure, which DFT may not use (7 atoms): 12 s on 4 vCPUs (AMD EPYC).", "r²SCAN single point, 5 runs (7 atoms): from 10 s (100 k-points, spin-polarised) to 20 s (675 k-points) on 4 vCPUs (Intel Xeon), summing to 62 s.", "r²SCAN relaxation (7 atoms, 288 k-points, 6 steps): 29 s on 4 vCPUs (Intel Xeon Platinum 8124M).", "r²SCAN single point with band energies (7 atoms, 400 k-points, bands at 157 k-points): 36 s on 4 vCPUs (Intel Xeon Platinum 8259CL).", "r²SCAN single point with density of states (7 atoms, 144 k-points, 1,152-point k-mesh for the density of states): 16 s on 4 vCPUs (Intel Xeon 6975P-C).", "r²SCAN+SOC single point with density of states (7 atoms, 144 k-points, 1,152-point k-mesh for the density of states): 23 s on 4 vCPUs (AMD EPYC 9R45).", "Together these used 12 vCPU-minutes."]}}